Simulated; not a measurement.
{"material": "amorphous Si₅₁Al₃₄Y₁₅ oxide", "family": "silicate, aluminate and oxynitride glasses", "design": {"Al": 34, "Mg": 0, "Sr": 0, "La": 0, "Y": 15, "Sc": 0, "Ta": 0, "Ti": 0, "nitrogen": 0}, "nominal_atomic_percent": {"Si": 18.51, "Al": 12.34, "Y": 5.45, "O": 63.7}, "method": "A learned potential (a NEP fitted to r²SCAN) cooled 16 melts of about 400 atoms from 3740 K at 7 K/ps in LAMMPS. Anions were kept from pairing in the melts, and any percentage of N in the name is of the anions. The densities and neighbours are the potential's, at 300 K, over the 16 that stayed amorphous. The mean coordination counts the anions around a cation, which lie within 2.4 Å of Al, 2.1 Å of Si and 3 Å of Y. The neighbours are counted in the same way. The rest are means over small cells, which the potential quenched faster. r²SCAN in the DFT code relaxed the atoms without spin, in a cell whose volume the potential had set, and HSE06 was run on the result. A gap lies between a cell's highest filled and lowest empty levels at Γ, so tail and defect states count. The formation energy is from the elements' crystals and O₂ and N₂ molecules, with no correction. The quench is many orders of magnitude faster than any real melt's, and the glass has no hydrogen or pores, so a deposited film may be denser or lighter. This composition may crystallise or unmix when it is really melted.", "check_against_measurements": {"summary": "This method's density was compared with 56 measurements on bulk silicate, aluminate and oxynitride glasses, of which 23 were new after the potential's last refit. It was 4% low on average and 11% low at worst, in the only glass with Ta, and a change between two glasses was off by 3.7% (root mean square). Only one glass had Ti, and every one with nitrogen also had Mg, Sr, Sc, Y or La. The number density is the same quantity over the known mean mass, so it has the same errors. No deposited film was compared, and nor was any gap, formation energy or coordination number.", "properties": {"density": {"bar": "met", "least_change_taken_as_resolved": "8%"}, "number density": {"bar": "met", "least_change_taken_as_resolved": "8%"}}}, "density_g_per_cm3": {"mean": 2.844, "standard_error": 0.012}, "atoms_per_nm3": {"mean": 72.707, "standard_error": 0.295}, "mean_coordination": {"mean": 4.43, "standard_error": 0.007}, "formation_energy_ev_per_atom": {"mean": -3.108, "standard_error": 0.012}, "r2scan_gap_ev": {"mean": 4.443, "standard_error": 0.164}, "hse06_gap_ev": {"mean": 5.554, "standard_error": 0.166}, "each_glass_density_g_per_cm3": [2.869, 2.892, 2.828, 2.858, 2.907, 2.781, 2.933, 2.815, 2.907, 2.815, 2.805, 2.785, 2.86, 2.831, 2.824, 2.797], "neighbours": {"Al": {"O": {"number": 4.167, "distance_angstrom": 1.79}}, "Si": {"O": {"number": 4.005, "distance_angstrom": 1.631}}, "Y": {"O": {"number": 6.471, "distance_angstrom": 2.388}}}, "small_cells": {"asked": 6, "relaxed": 6, "with_hse06": 6, "whose_relaxation_ended_early": 0, "with_crystalline_order": 0}, "run_times": ["a learned potential's quench at 7 K/ps in LAMMPS, 4 melts to a run, 4 runs (397 to 402 atoms): 3,735 to 4,074 s each on 4 vCPUs (AMD EPYC).", "a learned potential's quench of 6 small cells in LAMMPS (80 atoms): 255 s on 4 vCPUs (AMD EPYC).", "r²SCAN relaxation, 6 runs (77 to 80 atoms): 42 to 76 s each on 16 vCPUs (AMD EPYC, Intel Xeon).", "r²SCAN single point, 6 runs (77 to 80 atoms): 9 to 19 s each on 16 vCPUs (AMD EPYC, Intel Xeon).", "HSE06 single point, 6 runs (77 to 80 atoms): 11 to 30 s each on 16 vCPUs (AMD EPYC, Intel Xeon)."]}